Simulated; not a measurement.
{"formula": "Bi12TiO20", "space_group": "I23", "property": "relaxed structure and ground state", "method": {"name": "rVV10", "program": "VASP 6.6.1", "in_general": "The crystal is relaxed with density functional theory in VASP, a plane-wave PAW code, using rVV10, a nonlocal van der Waals functional, with spin. DFT starts from a learned potential's guess (PET-MAD or PET-OMat) where that lies near the starting structure, and from the starting structure too where the guess goes far. A few collinear magnetic orders are tried wherever a moment survives, and the relaxation keeps the starting symmetry unless such an order lowers it. All this is at 0 K, for perfectly ordered crystals, without zero-point energy, spin–orbit coupling or a Hubbard U. VASP gives the energies, forces and stresses, and our own optimiser moves the atoms and the cell, with the stress corrected for the finite cutoff.", "caveats": ["Spin–orbit coupling, which is left out, may narrow this gap. In our tests on 266 insulators with bismuth, pooled over methods from PBE and r²SCAN to hybrids and G₀W₀, it took 0.45 eV off the gap in the median, and up to 1.7."]}, "structure": {"cell": {"a": 10.313}, "sites": [["Bi", "24f", 0.0132, 0.1768, 0.3187], ["Ti", "2a", 0, 0, 0], ["O", "8c", 0.1925, 0.1925, 0.1925], ["O", "8c", 0.3966, 0.3966, 0.3966], ["O", "24f", 0.0126, 0.3679, 0.7538]], "relaxed_in": "rVV10", "starting_structure": "a calculated one from the Materials Project", "before_relaxation": {"space_group": "I23", "cell": {"a": 10.18}, "sites": [["Bi", "24f", 0.0148, 0.1766, 0.3195], ["Ti", "2a", 0, 0, 0], ["O", "8c", 0.1941, 0.1941, 0.1941], ["O", "8c", 0.3961, 0.3961, 0.3961], ["O", "24f", 0.0114, 0.3679, 0.7515]]}}, "values": {"volume_Å3_per_atom": 16.62, "density_g_per_cm3": 8.71, "formation_energy_eV_per_atom": -1.544, "band_gap_eV": 2.16, "least_direct_gap_eV": 2.55, "magnetic_order": "none"}, "notes_on_the_results": {"notes": ["Relaxed Bi₁₂TiO₂₀: space group I23, 33 atoms in the primitive cell, 16.62 Å³ per atom, 8.71 g/cm³", "Neighbours: Bi has 5 O (3 at 2.12 to 2.27 and 2 at 2.62 to 2.64 Å) [2 more O at 3.14 to 3.21 Å]. Ti has 4 O at 1.85 Å [TiO₄ tetrahedron]. O1 has 3 Bi at 2.27 Å. O2 has 1 Ti at 1.85 Å and 3 Bi at 2.64 Å. O3 has 3 Bi (1 at 2.12, 1 at 2.27 and 1 at 2.62 Å, the nearest two 118° apart). The shortest Bi–Bi distance is 3.66 Å and Bi–Ti 3.76 Å.", "Formation energy: −1.544 eV per atom, from rhombohedral Bi (space group R-3m), hcp Ti (space group P6_3/mmc) and O₂ molecules.", "Magnetism: no moments survive from a start with parallel spins.", "Band gap (rVV10): 2.16 eV, indirect, from Γ to H. The least direct gap is 2.55 eV, at a point near k = (0.67, 0.07, 0). Spin–orbit coupling, which is left out, may narrow this gap. In our tests on 266 insulators with bismuth, pooled over methods from PBE and r²SCAN to hybrids and G₀W₀, it took 0.45 eV off the gap in the median, and up to 1.7. Here k is in the reciprocal axes of the conventional cell."]}, "run_times": {"this_calculation": ["The learned potential PET-MAD, first guess at the structure, which DFT may not use (33 atoms): 13 s on 4 vCPUs (AMD EPYC).", "VASP, rVV10 single point (33 atoms, 2×2×2 k-mesh, spin-polarised, light settings): 3.3 min on 32 vCPUs (AMD EPYC).", "The learned potential PET-OMat, finite-difference Hessian to precondition DFT's relaxation, 2 runs (33 atoms): 5 s each on 4 vCPUs (AMD EPYC).", "VASP, rVV10 relaxation, 2 runs (33 atoms): 7.2 min (2×2×2 k-mesh, 4 steps) and 9.7 min (32 k-points, 3 steps) on 32 vCPUs (AMD EPYC).", "VASP, rVV10 single point with band energies (33 atoms, 3×3×3 k-mesh, bands at 87 k-points): 18 min on 32 vCPUs (Intel Xeon).", "Together these used 20 vCPU-hours."]}}